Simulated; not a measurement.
{"property": "capture of carriers at a defect's level", "host": "α-quartz SiO₂", "formula": "SiO2", "space_group": "P3_221", "defect": "F on a site of O next to a vacancy of Si", "symbol": "F_O–v_Si", "level": "(-2/-3)", "method": "Every value is calculated by DFT, and not measured, in our plane-wave PAW DFT code. Each is under its method's name: the screened hybrid HSE06; DD-r²SCAN, which is r²SCAN with a share of 1/ε∞ = 0.417 of unscreened exact exchange; the middle-range hybrid HISS; or plain r²SCAN, whose gap is too narrow. The cell has 144 sites, on r²SCAN's lattice, with one mean-value k-point and smooth cutoffs centred on 510 eV (HSE06 and HISS) and 570 eV (DD-r²SCAN and r²SCAN). Each charge's start came from a search of many sites, shapes and spins in r²SCAN and HSE06, on an earlier build. HSE06 relaxed those starts. To find two states that a downhill path joins, one charge's structure is then given the other charge and relaxed. Each method relaxed both states at those spins, and followed each along the line through the minima, with closed shells kept unpolarised. Lower electronic states were searched for at both minima's structures, and not at the other points. The points take a looser SCF tolerance than the default, which moved a test's energy by under 0.2 meV. Where the carrier leaves its orbital on the defect, the difference of the two curves is extended as a straight line. Levels have Kumagai and Oba's correction (Phys. Rev. B 89, 195205), and count from that method's own band edges. The ions beyond the cell are added, as a second vibration that a point charge displaces, to the relaxation energies, Huang–Rhys factors, light, barriers and cross-sections. Cross-sections follow Alkauskas, Yan and Van de Walle (Phys. Rev. B 90, 075202), on each method's anharmonic curves. All take HSE06's electron–phonon coupling with the bands within 26 meV of the edge, uncorrected for the cell's charge, and a point charge's Sommerfeld factor at HSE06's harmonic mean mass. That analysis is by our own code. There is no spin–orbit coupling, dispersion term, vibrational entropy or narrowing of the gap by vibrations.", "lab_check": {"result": "This kind missed most of the marks that were set before it was compared with measurements. Only its levels passed. The figures are HSE06's, mostly for Si, Ge and GaN, and no gate oxide or silicon nitride was checked.", "levels": "Passed in HSE06 and DD-r²SCAN, and missed in the other two. 55 of 57 were found, and missed by 0.13 eV on average (10% of the gap), and by up to 0.67. DD-r²SCAN's missed by 0.13, HISS's by 0.18 and r²SCAN's by 0.28. Differences within a host missed by 0.14 eV, which is 90% of their mean size, though those over 0.2 eV had the right sign in 93% of pairs. The only three in oxides (Ga₂O₃ and ZnO) were all about 0.4 eV too shallow (34 to 71% of their depth). HSE06's gaps of GaN and AlN are 8% too narrow, and the other hybrids' 5 to 16% too wide. Oxides' gaps may be further off.", "relaxation_energies": "Missed. 20 were too large by 0.17 eV on average (53% of the measured mean), as an offset and not a factor, and the other hybrids' were larger still. In GaN about 0.07 eV of that comes from how the measured ones are defined. Changes within a host were good to 28%, and those over 0.1 eV had the right sign in 96% of pairs. Ten phonon energies were 37% too low, largely as they leave out the ions beyond the cell.", "light": "Missed. All 16 energies were too low, by 0.45 eV on average (17%; DD-r²SCAN's missed by 12% and HISS's by 11%) and by up to 1.3 in ZnO, though changes over 0.2 eV within a host all had the right sign. Ten widths in GaN were within 11% on average, but their order was unreliable.", "cross_sections": "Missed badly. 30 of 44 got a value. The 16 that release under three times their relaxation energy were off by a median factor of 10, and by up to 10⁵. The other 14 were off by a median factor of about 6,000, and by up to 10¹⁰ or more, nearly all too low, as were all 7 at attractive centres.", "barriers": "Missed. The cross-sections' own had a value for only 11, which missed by 0.02 eV on average, or as much as their size. Of the 16 classical barriers on the curves, 8 were under 0.1 eV, and the rest were 0.12 to 2.3 eV. So a high barrier or a small cross-section here doesn't show that the real capture is slow."}, "known_error": "A random sample, of 69 levels of 25 defects, was repeated in HSE06 in a cell about twice as large, at one k-point. In gaps over 2 eV the levels moved by 0.3% of the gap on average, the relaxation energies by 1.5% of their mean and the barriers by 5% of theirs. In narrower gaps those were 1.3%, 7% and 27%, the last mostly in a few cases. Cross-sections typically moved under twofold, but at worst by over 10⁵ (in Ge). By the later, fuller set of those repeats, about one in nine distances between the minima, and one in seven Huang–Rhys factors, moved by 10% or more. Searching 26 crossings in all coordinates changed their barriers by about 20% of their mean, and lowered 5 by over 0.1 eV. In a small cell, VASP's HSE06 repeated 172 sums of the two relaxation energies to 0.3% of their mean in the wider gaps, and to 0.5% in the narrower. In one more it ended in another electronic state, and was 55% higher. A barrier that rests on an extended curve is rough. Searching 61 defects again, with three times the random moves, found a lower state at 7 of their 183 stable charges (4%).", "definitions": "Q is the mass-weighted distance along the straight line from the higher charge's minimum (x = 0) to the lower's (x = 1). A charge's relaxation energy is its energy at the other's structure above its own minimum. Its phonon energy is from the cell's curvature along Q about that minimum, and its Huang–Rhys factor counts the phonons in its relaxation. A barrier on the curves is the least classical energy at which the two states meet, with the carrier at its band's edge. Tunnelling or a crossing off the line can make a real activation energy far lower, and a repulsive centre's field adds to it. Marcus's is (released − λ)²/4λ, for the mean relaxation energy λ, where the two are within twofold. A capture is inverted if it releases more than the final charge's relaxation energy. Light's energies are vertical ones, between the level and that band's edge. They're given where they lie in the gap and both charges keep the carrier on the defect, and don't show that it glows. A width is at half height, for a Gaussian. It takes one vibration along the line for all those in the cell, and so is narrower than they would give wherever soft and stiff ones both take part. A cross-section is for direct capture by many phonons alone, into one final structure, and is the coefficient over √(3kT/m), with the density-of-states mass. It leaves out capture through excited or hydrogen-like states, other vibrations, Auger capture and light, so a real one can be far larger. The carrier is taken to be in its band, though many oxides trap holes by themselves. A host's atom between the sites, with an empty site beside it, has sometimes just swung aside by about 1 Å, with its bonds whole. A small v is a vacancy.", "notes_with_values_in_HSE06_unless_they_name_another_method": ["Some of these results are doubtful; see the notes after them."], "band_gap_eV": {"HSE06": 7.82, "DD-r²SCAN": 10.58, "HISS": 8.97, "r²SCAN": 6.61}, "level_above_valence_band_eV": {"HSE06": 4.51, "DD-r²SCAN": 6.52, "HISS": 5.32, "r²SCAN": 3.75}, "distance_between_the_minima_u½Å": {"HSE06": 2.89, "DD-r²SCAN": 3.12, "HISS": 3.14, "r²SCAN": 2.0}, "longest_move_of_an_atom_Å": {"HSE06": 0.24, "DD-r²SCAN": 0.24, "HISS": 0.26, "r²SCAN": 0.17}, "part_of_each_relaxation_energy_from_ions_beyond_the_cell_eV": 0.33, "states": [{"charge": -2, "net_spin_μB": 1, "structure_in_HSE06": "One Si lies between the sites, with 4 O at 1.61 to 1.63 Å. One O lies between the sites, with 2 Si at 1.61 to 1.63 Å. One O lies between the sites, with 2 Si at 1.58 to 1.86 Å. One F lies on a 2-fold site of O, with 1 Si at 1.57 Å. A 4-fold site of Si is empty, 1.67 Å from the Si, 2.42 Å from the O and 5.13 Å from the O. A 4-fold site of Si is empty, 2.81 Å from the Si, 2.46 Å from the O and 2.61 Å from the O. A 2-fold site of O is empty, 1.74 Å from the Si, 1.12 Å from the O and 3.71 Å from the O. A 2-fold site of O is empty, 2.72 Å from the Si, 1.56 Å from the O and 1.41 Å from the O.", "relaxation_is_a_rough_one_from_an_extended_curve_in": "HISS", "relaxation_energy_eV": {"HSE06": 1.08, "DD-r²SCAN": 1.42, "HISS": 1.43, "r²SCAN": 0.78}, "phonon_energy_meV": {"HSE06": 31, "DD-r²SCAN": 30, "HISS": 30, "r²SCAN": 30}, "Huang_Rhys_factor": {"HSE06": 27.0, "DD-r²SCAN": 39.0, "HISS": 40.0, "r²SCAN": 17.0}}, {"charge": -3, "net_spin_μB": 0, "structure_in_HSE06": "One Si lies between the sites, with 4 O at 1.60 to 1.63 Å. One O lies between the sites, with 2 Si at 1.60 to 1.62 Å. One O lies between the sites, with 2 Si at 1.58 to 1.84 Å. One F lies on a 2-fold site of O, with 1 Si at 1.56 Å. A 4-fold site of Si is empty, 1.68 Å from the Si, 2.43 Å from the O and 5.17 Å from the O. A 4-fold site of Si is empty, 2.80 Å from the Si, 2.45 Å from the O and 2.66 Å from the O. A 2-fold site of O is empty, 1.74 Å from the Si, 1.14 Å from the O and 3.76 Å from the O. A 2-fold site of O is empty, 2.71 Å from the Si, 1.54 Å from the O and 1.46 Å from the O.", "relaxation_energy_eV": {"HSE06": 1.4, "DD-r²SCAN": 1.45, "HISS": 1.45, "r²SCAN": 0.84}, "phonon_energy_meV": {"HSE06": 34, "DD-r²SCAN": 32, "HISS": 32, "r²SCAN": 33}, "Huang_Rhys_factor": {"HSE06": 34.0, "DD-r²SCAN": 37.0, "HISS": 38.0, "r²SCAN": 18.0}}], "electron_capture": {"reaction": "F_O–v_Si(-2) + e⁻ → F_O–v_Si(-3)", "centre": "repulsive", "energy_released_eV": {"HSE06": 3.32, "DD-r²SCAN": 4.07, "HISS": 3.66, "r²SCAN": 2.86}, "Marcus's_barrier_eV": {"HSE06": 0.86, "DD-r²SCAN": 1.2, "HISS": 0.86, "r²SCAN": 1.29}, "emitted_light_eV": {"HSE06": 1.91, "DD-r²SCAN": 2.62, "HISS": 2.21, "r²SCAN": 2.02}, "its_width_at_0_K_eV": {"HSE06": 0.64, "DD-r²SCAN": 0.64, "HISS": 0.64, "r²SCAN": 0.57}, "absorbed_light_that_frees_the_carrier_eV": {"HSE06": 4.4, "DD-r²SCAN": 5.49, "r²SCAN": 3.64}, "doubts_on_the_cross_section": "The coupling along the line is very weak, as it is where symmetry forbids it, so other vibrations, or a band just past the edge, may carry the capture. A point charge overstates the repulsion of so heavy or weakly screened a carrier.", "direct_multiphonon_cross_section_at_300_K_cm²": {"HSE06": "under 1e-24", "DD-r²SCAN": "under 1e-24", "HISS": "under 1e-24", "r²SCAN": "under 1e-24"}, "in_HSE06": {"coupling_eV_per_u½Å": 0.0029, "coupling_taken_at": "F_O–v_Si(-2)", "Sommerfeld_factor_at_300_K": 1.3e-08}}, "hole_capture": {"reaction": "F_O–v_Si(-3) + h⁺ → F_O–v_Si(-2)", "centre": "attractive", "energy_released_eV": {"HSE06": 4.51, "DD-r²SCAN": 6.52, "HISS": 5.32, "r²SCAN": 3.75}, "barrier_rests_on_an_extended_curve_in": "HSE06, DD-r²SCAN, HISS and r²SCAN", "barrier_on_the_curves_eV": {"HSE06": "over 2.5", "DD-r²SCAN": "over 2.5", "HISS": "over 2.5", "r²SCAN": "over 2.5"}, "Marcus's_barrier_eV": {"HSE06": 2.15, "DD-r²SCAN": "over 2.5", "HISS": "over 2.5", "r²SCAN": "over 2.5"}, "emitted_light_eV": {"HSE06": 3.43, "DD-r²SCAN": 5.09, "r²SCAN": 2.97}, "its_width_at_0_K_eV": {"HSE06": 0.53, "DD-r²SCAN": 0.64, "r²SCAN": 0.55}, "absorbed_light_that_frees_the_carrier_eV": {"HSE06": 5.91, "DD-r²SCAN": 7.97, "HISS": 6.77, "r²SCAN": 4.59}, "doubts_on_the_cross_section": "In HSE06 the capture releases over three times its relaxation energy, where one vibration gives far too little, and other routes usually take over. An attractive centre often captures much faster through its hydrogen-like states.", "direct_multiphonon_cross_section_at_300_K_cm²": {"HSE06": "under 1e-24", "DD-r²SCAN": "under 1e-24", "HISS": "under 1e-24", "r²SCAN": "under 1e-24"}, "in_HSE06": {"coupling_eV_per_u½Å": 0.016, "coupling_taken_at": "F_O–v_Si(-2)", "Sommerfeld_factor_at_300_K": 190.0}}, "agreement_between_methods": {"the_level_lies": {"in the gap's upper half": "HSE06, DD-r²SCAN, HISS and r²SCAN"}, "the_lower_barrier_on_the_curves_is": {"the electron's": "HSE06, DD-r²SCAN, HISS and r²SCAN"}, "the_electron's_capture_is": {"inverted": "HSE06, DD-r²SCAN, HISS and r²SCAN"}, "the_hole's_capture_is": {"inverted": "HSE06, DD-r²SCAN, HISS and r²SCAN"}, "range_of_λ_among_the_hybrids_as_percent_of_its_mean": 14}, "atoms_in_HSE06": {"orbital_that_takes_the_carrier": "By Löwdin's projections at x = 0.5 and one k-point, which can make like atoms differ, it has 83% on O7 (mostly p), and 1% on the half of the atoms that is furthest from the defect.", "bonds_and_near_distances_that_change_most_Å_from_-2_to_-3": ["Si5–O7 1.650 → 1.529", "O7–O5 2.941 → 3.052", "O5–O2 4.130 → 4.212", "O8–Si5 1.607 → 1.672", "Si5–O9 1.601 → 1.665", "O6–O1 3.720 → 3.781", "O10–Si5 1.608 → 1.661", "O10–Si7 1.613 → 1.577", "Si6–O8 1.611 → 1.586"], "columns": "atom | place at x = 0, in Å from the defect's middle | move to x = 1, in Å | moments at x = 0 and 1, in μB | Bader charges likewise", "nearest_atoms": ["O1 | 0.56 -0.50 0.39 | 0.00 0.05 0.02 | 0.00 0.00 | -1.67 -1.67", "O2 | 1.38 1.52 -1.30 | 0.03 0.07 0.02 | 0.00 0.00 | -1.65 -1.65", "F1 | -1.60 1.83 -1.87 | -0.04 0.08 0.19 | 0.00 0.00 | -0.87 -0.87", "Si1 | -0.77 -0.93 1.17 | 0.00 0.00 -0.01 | 0.00 0.00 | 3.35 3.35", "Si2 | 1.60 0.70 0.03 | -0.01 0.04 0.00 | 0.00 0.00 | 3.33 3.33", "Si3 | -2.51 2.40 -3.02 | 0.05 -0.03 0.08 | 0.00 0.00 | 3.35 3.36", "O3 | -1.01 -0.39 2.66 | 0.01 -0.03 0.01 | 0.00 0.00 | -1.68 -1.68", "O4 | -0.91 -2.54 1.22 | 0.05 -0.01 0.00 | 0.00 0.00 | -1.67 -1.68", "O5 | -1.98 -0.30 0.26 | -0.02 -0.03 0.01 | 0.00 0.00 | -1.67 -1.67", "O6 | 0.94 -2.17 3.69 | 0.07 -0.01 0.05 | 0.00 0.00 | -1.61 -1.62", "Si4 | 2.31 2.26 -2.73 | 0.00 -0.01 -0.01 | 0.00 0.00 | 3.35 3.35", "Si5 | 0.02 -1.91 -3.15 | -0.17 0.14 0.04 | 0.05 0.00 | 3.32 3.29", "O8 | 1.04 -2.53 -2.08 | -0.11 0.06 0.04 | 0.00 0.00 | -1.67 -1.68", "Si6 | 1.53 -3.89 -1.36 | -0.06 0.07 -0.05 | 0.00 0.00 | 3.35 3.34", "O9 | 0.87 -1.21 -4.32 | 0.00 -0.08 -0.03 | 0.01 0.00 | -1.68 -1.69", "O10 | -0.96 -3.04 -3.74 | 0.04 -0.07 0.02 | 0.03 0.00 | -1.66 -1.69", "Si7 | -1.12 -4.13 -4.92 | 0.04 0.00 0.01 | 0.00 0.00 | 3.35 3.34"]}, "curves_in_HSE06": {"columns": "x | Q in u½Å | the cell's energy in eV above its own minimum, of F_O–v_Si(-2) | of F_O–v_Si(-3). Brackets mark a point that the curve leaves out, as one charge's electrons are changing their state there or before it, and a dash one that wasn't obtained.", "points": ["-1.70 | -4.90 | 2.600 | 6.668", "-1.23 | -3.57 | 1.395 | 4.759", "-0.80 | -2.30 | 0.591 | 3.202", "0.00 | 0.00 | 0.000 | 1.070", "0.25 | 0.72 | 0.062 | 0.615", "0.50 | 1.44 | 0.247 | 0.279", "0.75 | 2.17 | 0.482 | 0.071", "1.00 | 2.89 | 0.750 | 0.000", "1.35 | 3.91 | 1.205 | 0.145", "1.72 | 4.96 | (1.794) | 0.601", "2.09 | 6.05 | – | 1.395", "2.50 | 7.21 | – | 2.586"]}, "host_crystal": {"primitive_cell_Å": ["4.9192 0.0000 0.0000", "-2.4596 4.2602 0.0000", "0.0000 0.0000 5.4160"], "supercell_matrix": [[-2, 1, 0], [-2, -3, 0], [2, 1, 2]], "nearest_image_Å": 13, "means_over_directions_in_r²SCAN": {"optical_permittivity": 2.4, "static_permittivity": 4.5, "mean_longitudinal_optical_phonon_meV": 124}, "masses_of_one_band_and_valley_in_HSE06": {"electron": {"density_of_states": 0.49, "harmonic_mean": 0.49}, "hole": {"density_of_states": 4.2, "harmonic_mean": 3.0}}}, "notes_on_the_results": {"notes_with_values_in_HSE06_unless_they_name_another_method": ["This F_O–v_Si(-2) lies 0.34 eV above the lowest that was found at that charge, and so is metastable. The level between the two charges' lowest states is at 4.85 eV from the valence band's edge.", "In HSE06, DD-r²SCAN, HISS and r²SCAN the charge correction of F_O–v_Si(-2) is large or fits poorly, so the level is less sure.", "In HSE06, DD-r²SCAN, HISS and r²SCAN the charge correction of F_O–v_Si(-3) is large or fits poorly, so the level is less sure.", "In r²SCAN F_O–v_Si(-2) has a partly filled level, so its values are less sure.", "A level that involves a strongly relaxed state can depend on the cell. "]}, "run_times": ["HSE06 relaxation and search for lower electronic states in our DFT code, 4 runs (143 atoms): 17 to 43 s each on one H100.", "HSE06 in our DFT code: both charges' relaxations, the points of both curves, and the searches for lower electronic states (143 atoms): 207 s on one H100.", "HSE06 relaxation of the perfect supercell, and band edges in the primitive cell, in our DFT code (144 atoms): 15 s on one H200.", "HSE06 electron–phonon couplings with the band edges in our DFT code (143 atoms): 95 s on one H100.", "DD-r²SCAN in our DFT code: both charges' relaxations, the points of both curves, and the searches for lower electronic states (143 atoms): 275 s on one H100.", "DD-r²SCAN relaxation of the perfect supercell, and band edges in the primitive cell, in our DFT code (144 atoms): 16 s on one H200.", "HISS in our DFT code: both charges' relaxations, the points of both curves, and the searches for lower electronic states (143 atoms): 214 s on one H100.", "HISS relaxation of the perfect supercell, and band edges in the primitive cell, in our DFT code (144 atoms): 24 s on one H200.", "r²SCAN in our DFT code: both charges' relaxations, the points of both curves, and the searches for lower electronic states (143 atoms): 1,101 s on 32 vCPUs (AMD EPYC 9755).", "r²SCAN relaxation of the perfect supercell, and band edges in the primitive cell, in our DFT code (144 atoms): 10 s on 32 vCPUs (AMD EPYC)."]}